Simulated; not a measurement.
{"formula": "CaF2", "space_group": "P4_2/mnm", "property": "Bader charges", "method": {"name": "r²SCAN, with Bader's analysis of the density", "program": "our DFT code", "known_error": "In our tests on over 100 crystals, our DFT code's and VASP's mean charges of an element differed by 0.01 e in the median, and by about 0.3 e at most, in perchlorates, where our DFT code's match a calculation with all the electrons."}, "notes": ["A Bader charge is not an oxidation state: in a salt it's usually smaller, and in an alloy it also counts how the atoms share the space.", "Our own script averages the atoms' charges, and gives any maximum of the density on a bond between two like atoms of a non-metal or metalloid to those atoms.", "The remaining notes are on the crystal's structure and ground state.", "The gap of a halide in r²SCAN is typically 25 to 35% too narrow, by our tests."], "values": {"mean_charges_e": {"Ca": 1.69, "F": -0.84}, "mean_basin_volumes_Å3": {"Ca": 11.9, "F": 17.8}}, "structure": {"cell": {"a": 5.165, "c": 3.561}, "sites": [["Ca", "2a", 0, 0, 0], ["F", "4f", 0.3075, 0.3075, 0]], "relaxed_in": "r²SCAN", "starting_structure": "a calculated one from the Open Quantum Materials Database"}, "ground_state": {"method": "r²SCAN", "program": "our DFT code", "energy_above_hull_meV_per_atom": 83, "magnetic_order": "none"}, "notes_on_the_results": {"notes": ["The remaining notes are on the crystal's structure and ground state.", "The crystal's relaxation began in space group Pnnm with 6 atoms in the primitive cell, and ended within 0.03 Å of the higher symmetry of space group P4_2/mnm.", "The crystal lies 83 meV per atom above another structure of this formula, a measured one (COD 2300449) in space group Fm-3m."]}, "run_times": {"this_property": ["Our DFT code, r²SCAN single point with Bader charges (6 atoms, 400 k-points): 6 s on 4 vCPUs (AMD EPYC)."]}}